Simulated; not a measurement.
{"material": "amorphous AlTaO₄ on monolayer WS₂", "family": "amorphous insulators on monolayer channels", "design": {"channel": "WS2", "host": "Ta", "guest": "Al", "share": 0.5, "nitrogen": 0}, "what": "one cell of amorphous AlTaO₄", "formula": "Al18Ta18O72", "method": "Quenched from the melt with the learned potential PET-MAD, which also gave the vibrations, and relaxed with its cell in r²SCAN (our DFT code). The gap with vibrations is from one snapshot, so its difference from the gap at rest is noisy. A gap is at Γ. It passes over one filled level for every 20 anions, and up to as many empty ones that are spread over fewer than ten atoms. The optical permittivity is from r²SCAN in VASP.", "check_against_measurements": {"summary": "This method failed its check, against 20 barriers for holes by photoemission on MoS₂ and WS₂ of one or more layers. A change of insulator was 1.31 eV off (root mean square), where 0.5 was allowed and predicting no change gives 1.28. The values were 1.0 eV off, and the worst, one each of TiO₂ and ZnO, 2.5 eV. Three changes of channel on silica were 0.95 eV off, against 0.57. Six conduction edges by internal photoemission were from 0.4 eV too low to 1.4 eV too high. These figures are from before hydrogen was tethered to the anions in the melt. The channel's gap, which the barrier for electrons subtracts, is unchecked, as are the density, the permittivity and the bonds.", "properties": {}}, "caveats": ["By our own rule, a cell is partly crystallised if its cations' strongest Bragg peak is over half a perfect crystal's. Glassy ones have 0.15 to 0.4 of it, and some lie between.", "The hybrid's gaps of these glasses can miss those of real films by about 2 eV either way. Silica's is 9.9 eV against a measured 8.9 (Afanas'ev and Stesmans, 2000)."], "quench_ps": 13.8, "partly_crystallised": false, "density_g_cm3": 5.211, "optical_permittivity_zz": 3.258, "gap_ev": {"r2scan": 4.03, "hse06": 5.15, "dielectric_dependent_pbe0": 6.466, "dielectric_dependent_pbe0_with_vibrations": 6.315}, "cations": {"Al": {"anions_around": 4.5, "median_bond_angstrom": 1.792}, "Ta": {"anions_around": 5.5, "median_bond_angstrom": 1.933}}, "largest_force_left_ev_angstrom": 0.057, "structure_from_learned_potential": {"lattice_angstrom": [[11.606, 0.0, 0.0], [0.0, 11.606, 0.0], [0.0, 0.0, 11.606]], "sites_fractional": [["Ta", 0.4204, 0.5085, 0.3074], ["O", 0.8433, 0.5702, 0.2818], ["O", 0.5708, 0.4711, 0.9513], ["Ta", 0.4348, 0.3722, 0.8942], ["Al", 0.7857, 0.7108, 0.304], ["Ta", 0.9389, 0.5222, 0.1651], ["O", 0.0425, 0.1613, 0.1892], ["Ta", 0.2141, 0.5111, 0.0556], ["Al", 0.6873, 0.0279, 0.2081], ["O", 0.304, 0.7535, 0.6035], ["Al", 0.3653, 0.8952, 0.5204], ["O", 0.9687, 0.1211, 0.4696], ["O", 0.3388, 0.2648, 0.8241], ["Al", 0.2295, 0.982, 0.3424], ["Al", 0.1493, 0.3668, 0.6054], ["Al", 0.5092, 0.0414, 0.349], ["Ta", 0.9386, 0.6291, 0.9359], ["O", 0.0962, 0.518, 0.2241], ["Al", 0.3028, 0.2205, 0.0731], ["O", 0.9843, 0.0785, 0.7565], ["O", 0.0161, 0.2255, 0.9512], ["O", 0.2425, 0.2456, 0.5975], ["O", 0.3702, 0.1936, 0.2082], ["Ta", 0.0763, 0.0884, 0.9007], ["O", 0.5082, 0.3922, 0.2467], ["O", 0.9035, 0.7997, 0.3369], ["Al", 0.3235, 0.2312, 0.3474], ["O", 0.3343, 0.0075, 0.6192], ["O", 0.018, 0.3006, 0.6436], ["O", 0.8151, 0.647, 0.8303], ["O", 0.8254, 0.0216, 0.2664], ["O", 0.6687, 0.0865, 0.8044], ["O", 0.5975, 0.924, 0.2826], ["O", 0.4441, 0.1854, 0.4232], ["Ta", 0.5688, 0.0578, 0.9389], ["O", 0.0281, 0.9823, 0.012], ["O", 0.5668, 0.7042, 0.7751], ["O", 0.5273, 0.3879, 0.748], ["O", 0.8178, 0.5074, 0.0248], ["Al", 0.3309, 0.9758, 0.0741], ["O", 0.5811, 0.0308, 0.4902], ["O", 0.4894, 0.1648, 0.6797], ["O", 0.1414, 0.4706, 0.4925], ["O", 0.9319, 0.3642, 0.1468], ["Ta", 0.2132, 0.7772, 0.8826], ["O", 0.4252, 0.3124, 0.0468], ["O", 0.7892, 0.9652, 0.4921], ["O", 0.2163, 0.6693, 0.0078], ["O", 0.0558, 0.314, 0.3597], ["Al", 0.0609, 0.1681, 0.3452], ["O", 0.5206, 0.9163, 0.8851], ["O", 0.9946, 0.8997, 0.5404], ["Al", 0.0429, 0.2777, 0.0932], ["O", 0.7264, 0.8054, 0.6498], ["O", 0.2543, 0.9011, 0.9641], ["Ta", 0.3177, 0.1474, 0.6979], ["O", 0.1025, 0.6715, 0.5784], ["O", 0.9326, 0.6824, 0.0846], ["O", 0.0524, 0.7143, 0.8661], ["O", 0.4274, 0.5748, 0.6321], ["O", 0.6598, 0.2961, 0.0979], ["O", 0.7481, 0.3335, 0.8398], ["Al", 0.5033, 0.7674, 0.8973], ["O", 0.5561, 0.2326, 0.8955], ["O", 0.5866, 0.1376, 0.2491], ["O", 0.3135, 0.5875, 0.4204], ["O", 0.2125, 0.8862, 0.4647], ["O", 0.4202, 0.089, 0.0123], ["Ta", 0.6455, 0.2383, 0.7478], ["Ta", 0.9129, 0.9497, 0.3835], ["Ta", 0.2503, 0.5869, 0.5675], ["Ta", 0.7047, 0.3967, 0.9853], ["O", 0.4889, 0.6566, 0.2695], ["O", 0.7884, 0.1972, 0.6534], ["Al", 0.522, 0.2601, 0.1739], ["Ta", 0.5474, 0.7773, 0.178], ["O", 0.6813, 0.5584, 0.6331], ["Al", 0.1446, 0.4286, 0.3462], ["O", 0.4986, 0.8276, 0.5717], ["Al", 0.097, 0.0267, 0.1443], ["O", 0.1881, 0.3363, 0.0826], ["O", 0.3829, 0.9596, 0.3789], ["O", 0.7081, 0.7543, 0.1839], ["Al", 0.7094, 0.6778, 0.7282], ["O", 0.5181, 0.4811, 0.4469], ["O", 0.6154, 0.3019, 0.5754], ["Al", 0.5398, 0.1709, 0.5344], ["O", 0.314, 0.4784, 0.9304], ["O", 0.2301, 0.9649, 0.1898], ["O", 0.539, 0.7134, 0.0289], ["O", 0.2102, 0.1334, 0.3731], ["O", 0.3643, 0.7406, 0.8223], ["O", 0.2078, 0.0892, 0.801], ["O", 0.6698, 0.0258, 0.0564], ["Ta", 0.6632, 0.8668, 0.5186], ["O", 0.2278, 0.4736, 0.6824], ["O", 0.4373, 0.8866, 0.1297], ["O", 0.6922, 0.7448, 0.4217], ["Ta", 0.9393, 0.1649, 0.6262], ["Ta", 0.1238, 0.8292, 0.5921], ["Al", 0.4428, 0.7227, 0.6782], ["O", 0.2921, 0.3801, 0.3406], ["O", 0.2013, 0.1119, 0.033], ["O", 0.3211, 0.5308, 0.1708], ["O", 0.0611, 0.9909, 0.3096], ["O", 0.1535, 0.8632, 0.7476], ["O", 0.0448, 0.5096, 0.9941], ["Ta", 0.5575, 0.4677, 0.5995]]}, "structure_after_r2scan": {"lattice_angstrom": [[11.575, 0.125, -0.184], [0.125, 11.61, 0.199], [-0.184, 0.199, 11.613]], "sites_fractional": [["Ta", 0.4166, 0.5059, 0.3084], ["O", 0.8452, 0.5681, 0.2842], ["O", 0.5748, 0.4664, 0.9505], ["Ta", 0.4374, 0.3704, 0.8933], ["Al", 0.79, 0.7098, 0.31], ["Ta", 0.9318, 0.525, 0.1627], ["O", 0.0409, 0.1661, 0.1825], ["Ta", 0.214, 0.5067, 0.0488], ["Al", 0.6815, 0.0216, 0.2174], ["O", 0.3022, 0.7496, 0.6043], ["Al", 0.3655, 0.8994, 0.5215], ["O", 0.9643, 0.1244, 0.4637], ["O", 0.3416, 0.267, 0.8206], ["Al", 0.2277, 0.9862, 0.3419], ["Al", 0.1469, 0.3668, 0.6016], ["Al", 0.5078, 0.0473, 0.357], ["Ta", 0.9432, 0.6382, 0.9326], ["O", 0.0947, 0.5142, 0.2124], ["Al", 0.3059, 0.2176, 0.0699], ["O", 0.9933, 0.0758, 0.7498], ["O", 0.0196, 0.2269, 0.9403], ["O", 0.2421, 0.2452, 0.5952], ["O", 0.3689, 0.1928, 0.2099], ["Ta", 0.0798, 0.0882, 0.8989], ["O", 0.5057, 0.3896, 0.2518], ["O", 0.9076, 0.7987, 0.339], ["Al", 0.3212, 0.2311, 0.3454], ["O", 0.3358, 0.0077, 0.6212], ["O", 0.0164, 0.301, 0.6374], ["O", 0.8214, 0.6464, 0.8217], ["O", 0.8252, 0.0235, 0.2623], ["O", 0.6747, 0.083, 0.8178], ["O", 0.5988, 0.9224, 0.3057], ["O", 0.4442, 0.1888, 0.4267], ["Ta", 0.5654, 0.0536, 0.9432], ["O", 0.0279, 0.9853, 0.0124], ["O", 0.5692, 0.7037, 0.7767], ["O", 0.5319, 0.3849, 0.7512], ["O", 0.8091, 0.5249, 0.0269], ["Al", 0.3267, 0.9789, 0.0776], ["O", 0.5812, 0.0328, 0.4995], ["O", 0.4919, 0.1622, 0.6865], ["O", 0.1385, 0.4721, 0.4864], ["O", 0.9245, 0.3671, 0.1252], ["Ta", 0.2167, 0.781, 0.8829], ["O", 0.4275, 0.31, 0.0475], ["O", 0.7874, 0.9589, 0.4827], ["O", 0.2157, 0.6661, 0.0032], ["O", 0.0488, 0.3185, 0.3509], ["Al", 0.0548, 0.1723, 0.34], ["O", 0.5168, 0.9161, 0.8842], ["O", 0.997, 0.9048, 0.5401], ["Al", 0.04, 0.2814, 0.0814], ["O", 0.7234, 0.8068, 0.6453], ["O", 0.2579, 0.9004, 0.9663], ["Ta", 0.3203, 0.1459, 0.6997], ["O", 0.1024, 0.6727, 0.5756], ["O", 0.9392, 0.6806, 0.0867], ["O", 0.0487, 0.7357, 0.8697], ["O", 0.4273, 0.5717, 0.6339], ["O", 0.6626, 0.3001, 0.1084], ["O", 0.7513, 0.3269, 0.8539], ["Al", 0.5053, 0.7666, 0.8958], ["O", 0.5564, 0.2277, 0.901], ["O", 0.5848, 0.1354, 0.2528], ["O", 0.3103, 0.588, 0.4169], ["O", 0.2133, 0.8897, 0.4643], ["O", 0.4171, 0.0895, 0.0129], ["Ta", 0.6514, 0.2351, 0.7581], ["Ta", 0.9139, 0.9489, 0.3822], ["Ta", 0.2493, 0.5852, 0.5639], ["Ta", 0.7127, 0.3977, 0.9946], ["O", 0.4886, 0.6516, 0.2688], ["O", 0.791, 0.1955, 0.6606], ["Al", 0.5242, 0.2625, 0.1767], ["Ta", 0.547, 0.7742, 0.1803], ["O", 0.6812, 0.5581, 0.6344], ["Al", 0.1408, 0.4291, 0.342], ["O", 0.4967, 0.8216, 0.5665], ["Al", 0.0931, 0.0282, 0.1461], ["O", 0.1873, 0.3337, 0.0746], ["O", 0.3816, 0.9679, 0.3818], ["O", 0.7087, 0.7619, 0.1894], ["Al", 0.7092, 0.6779, 0.7232], ["O", 0.5129, 0.477, 0.4508], ["O", 0.6158, 0.2999, 0.5828], ["Al", 0.5401, 0.1716, 0.5421], ["O", 0.3136, 0.4764, 0.9267], ["O", 0.228, 0.9615, 0.1923], ["O", 0.5353, 0.7141, 0.0331], ["O", 0.2065, 0.1369, 0.3701], ["O", 0.3661, 0.7392, 0.8225], ["O", 0.2151, 0.0897, 0.8056], ["O", 0.6613, 0.0138, 0.0667], ["Ta", 0.6597, 0.8643, 0.5077], ["O", 0.2271, 0.4694, 0.6786], ["O", 0.44, 0.8922, 0.1388], ["O", 0.697, 0.7352, 0.4246], ["Ta", 0.9397, 0.166, 0.621], ["Ta", 0.1281, 0.8292, 0.5909], ["Al", 0.4427, 0.7187, 0.6777], ["O", 0.2886, 0.3799, 0.3399], ["O", 0.2039, 0.1089, 0.0344], ["O", 0.3203, 0.5272, 0.1661], ["O", 0.0597, 0.9943, 0.3076], ["O", 0.1607, 0.8669, 0.7436], ["O", 0.0442, 0.511, 0.9761], ["Ta", 0.5595, 0.4661, 0.6028]]}, "run_times": ["r²SCAN and HSE06 on the channel in our DFT code, 2 runs (3 to 12 atoms): 22 to 28 s each on 16 vCPUs (AMD EPYC, Intel Xeon).", "melt, quench and vibrations of the glass with PET-MAD, 6 runs (108 atoms): 1,697 to 1,790 s each on 4 vCPUs (AMD EPYC).", "r²SCAN relaxation of the glass in our DFT code, 6 runs (108 atoms): 125 to 575 s each on 16 vCPUs (AMD EPYC).", "levels of the glass in our DFT code, once with HSE06 and twice with dielectric-dependent PBE0, 6 runs (108 atoms): 189 to 618 s each on 16 vCPUs (AMD EPYC, Intel Xeon).", "melt and quench of the film with PET-MAD, 16 runs (132 atoms): 754 to 1,590 s each on 4 vCPUs (Intel Xeon).", "relaxation of the sheet on the film with PET-MAD and D3, 16 runs (168 atoms): 321 to 772 s each on 4 vCPUs (AMD EPYC).", "r²SCAN+rVV10 relaxation of the stack in our DFT code, 16 runs (168 atoms): 78 to 304 s each on 16 vCPUs (AMD EPYC, Intel Xeon)."]}